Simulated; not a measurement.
{"material": "PtSb on Si(110)", "family": "metallic compounds on silicon and germanium", "design": {"semiconductor": "Si", "face": "(110)", "contact": "PtSb"}, "name": "PtSb on Si(110)", "semiconductor": "Si", "semiconductor_face": "(110)", "contact": "PtSb", "contact_structure": "relaxed from COD 1538731", "contact_space_group": "P6_3/mmc", "spin": "none, so any magnetic order is left out", "terminating_element": null, "segregated_element": null, "method": "Periodic cells of alternating semiconductor and contact, each with two interfaces and its own orientation of the contact, which takes the strain. The learned potential PET-MAD chose each cell's endings and arrangement. Our DFT code then relaxed all but the semiconductor's middle in r²SCAN (PAW, 480 eV). A barrier joins r²SCAN's Fermi level to the bulk's HSE06 band edges through the electrostatic potential in that middle, with spin–orbit coupling in the valence edge. It and the interface energy are means of the cell's two interfaces. The interface energy is against the bulk semiconductor and the strained contact, whose strain energy is the learned potential's, at the chemical potentials given, which are in the middle of any range that is left free, and against the pure element for any added atoms. That with no reservoir has each cell at the potentials that favour it least, of those that the two crystals allow. A relaxation has settled once its forces are under 0.12 eV/Å and the next step promises under 0.03 eV, or once they are under 0.35 eV/Å and two steps have gained under 0.03 eV.", "check_against_measurements": {"summary": "This method failed its comparison with measurements on such contacts. Against published barriers of 12 compound contacts on Si and Ge, half of them sputtered nitrides and most with one reading, it was 0.30 eV off (root mean square). The difference between two contacts was 0.36 eV off, which is worse than the 0.26 eV of predicting none, and had the right sign in only 7 of 18 pairs that differ by 0.2 eV or more. Three of the nitrides, including the worst miss, had an amorphous layer at the interface, which the calculation lacks, but it fails without them too. SiGe and interface energies are unchecked. So these values are this method's, and aren't known to be a real contact's.", "properties": {}}, "notes": ["every interface is clean and at 0 K; the search lets the outer 3 to 4 Å of each crystal mix, which for a reactive metal can take up most or all of the contact, as that may be only 11 Å thick", "the search is short and can miss the lowest arrangement, and the barriers have no image lowering or band bending", "the k-mesh is shifted to leave out the zone's centre, so states at a band's very edge aren't sampled; a negative barrier means that the Fermi level lies in the band, and its size is rough", "VASP supplied the band edges' small steps from the k-mesh to the true extrema, and the spin–orbit shift"], "caution": "Some of these results are doubtful; see the notes after them.", "electron_barrier_eV": 0.78, "hole_barrier_eV": 0.34, "hse06_band_gap_eV": 1.12, "interface_energy_J_per_m2": 0.09, "interface_energy_with_no_reservoir_J_per_m2": 0.35, "values_are": "means over the cells", "cells_without_a_result": 0, "barrier_standard_error_eV": 0.08, "barrier_standard_error_is": "from the 0.14 eV by which such a contact's cells usually scatter", "chemical_potentials_against_the_elements_eV": {"Si": 0.0, "Pt": -0.43, "Sb": -0.43}, "cells": [{"contact_face": "(10-11)", "contact_strains_percent": [-0.9, -4.4], "area_angstrom2": 104.6, "formula": "Pt38Sb32Si128", "electron_barrier_eV": 0.8, "hole_barrier_eV": 0.31, "interface_energy_J_per_m2": 0.24, "k_mesh": [4, 2, 1], "largest_force_eV_per_angstrom": 0.106, "relaxation_settled": true, "thickest_mixed_layer_angstrom": 1.4, "contact_atoms": 70, "contact_atoms_over_3.6_angstrom_from_the_semiconductors": 37, "structure_from_the_learned_potential": {"lattice_angstrom": [[3.846, 5.44, 0.0], [-11.539, 10.879, 0.0], [-0.82, 2.363, 38.274]], "species": ["Pt", "Pt", "Pt", "Pt", "Sb", "Sb", "Sb", "Sb", "Sb", "Sb", "Sb", "Sb", "Pt", "Pt", "Pt", "Si", "Pt", "Si", "Pt", "Pt", "Pt", "Pt", "Si", "Si", "Si", "Si", "Pt", "Pt", "Si", "Si", "Si", "Si", "Si", "Si", "Si", "Si", "Si", "Si", "Si", "Si", "Si", "Si", "Si", "Si", "Si", "Si", "Si", "Si", "Si", "Si", "Si", "Si", "Si", "Si", "Si", "Si", "Si", "Si", "Si", "Si", "Si", "Si", "Si", "Si", "Si", "Si", "Si", "Si", "Si", "Si", "Si", "Si", "Si", "Si", "Si", "Si", "Si", "Si", "Si", "Si", "Si", "Si", "Si", "Si", "Si", "Si", "Si", "Si", "Si", "Si", "Si", "Si", "Si", "Si", "Si", "Si", "Si", "Si", "Si", "Si", "Si", "Si", "Si", "Si", "Si", "Si", "Si", "Si", "Si", "Si", "Si", "Si", "Si", "Si", "Si", "Si", "Si", "Si", "Si", "Si", "Si", "Si", "Si", "Si", "Si", "Si", "Si", "Si", "Si", "Si", "Si", "Si", "Si", "Si", "Si", "Si", "Si", "Si", "Si", "Si", "Si", "Si", "Si", "Si", "Si", "Si", "Si", "Si", "Si", "Si", "Pt", "Pt", "Pt", "Pt", "Pt", "Pt", "Sb", "Pt", "Pt", "Sb", "Sb", "Sb", "Sb", "Sb", "Sb", "Sb", "Pt", "Pt", "Pt", "Pt", "Sb", "Sb", "Sb", "Sb", "Pt", "Pt", "Pt", "Pt", "Sb", "Sb", "Sb", "Sb", "Pt", "Pt", "Pt", "Pt", "Sb", "Sb", "Sb", "Sb", "Pt", "Pt", "Pt", "Pt", "Sb", "Sb", "Sb", "Sb"], "cartesian_positions_angstrom": [[-8.459, 8.776, -16.293], [-4.427, 7.414, -16.116], [2.871, 4.835, -16.101], [-0.599, 6.078, -16.043], [-1.313, 3.693, -15.109], [-9.245, 13.21, -15.04], [-5.481, 5.194, -14.976], [-5.397, 12.012, -14.814], [-6.521, 15.179, -14.678], [-6.352, 8.454, -14.575], [-2.316, 7.403, -14.464], [1.361, 6.061, -14.239], [-7.748, 10.807, -14.361], [0.1, 8.872, -14.01], [-3.364, 11.858, -13.022], [0.064, 2.574, -12.964], [-7.25, 13.273, -12.931], [-2.725, 5.275, -12.832], [-9.984, 11.56, -12.795], [-5.623, 10.048, -12.523], [1.251, 4.642, -11.979], [-2.251, 2.171, -11.924], [-8.045, 10.049, -11.919], [-7.755, 15.45, -11.852], [-5.091, 13.222, -11.838], [-0.716, 8.398, -11.733], [-4.874, 5.325, -11.767], [-2.952, 7.512, -11.709], [-5.51, 7.825, -11.682], [-1.093, 4.228, -11.535], [-3.415, 9.855, -11.516], [-9.255, 13.429, -11.486], [1.911, 6.687, -9.802], [-7.628, 10.944, -9.717], [-5.658, 12.278, -9.702], [-0.064, 5.323, -9.653], [-1.962, 6.79, -9.635], [-11.453, 10.875, -9.636], [-3.934, 5.503, -9.572], [-5.792, 6.938, -9.482], [-3.784, 10.91, -9.456], [-9.535, 12.277, -9.479], [-1.958, 2.618, -7.798], [-7.676, 9.592, -7.751], [-5.733, 13.635, -7.754], [-1.928, 8.139, -7.692], [-7.666, 14.976, -7.698], [-3.848, 4.019, -7.738], [-0.053, 4.006, -7.704], [-3.811, 9.528, -7.597], [1.94, 2.766, -7.615], [-5.765, 8.264, -7.589], [-5.757, 12.273, -5.802], [-1.922, 6.781, -5.769], [-5.75, 6.803, -5.755], [-9.611, 12.245, -5.742], [1.906, 6.786, -5.8], [-7.684, 10.904, -5.782], [-3.84, 5.412, -5.802], [-3.835, 10.914, -5.726], [-11.535, 10.889, -5.768], [-0.016, 5.41, -5.789], [-7.693, 9.519, -3.846], [-3.846, 4.08, -3.846], [-3.846, 9.519, -3.846], [-7.693, 14.959, -3.846], [0.0, 4.08, -3.846], [-5.77, 13.599, -3.846], [-1.923, 8.159, -3.846], [-5.77, 8.159, -3.846], [-9.616, 13.599, -3.846], [-1.923, 2.72, -3.846], [-5.77, 12.239, -1.923], [-1.923, 6.8, -1.923], [-5.77, 6.8, -1.923], [-9.616, 12.239, -1.923], [1.923, 6.8, -1.923], [-7.693, 10.879, -1.923], [-3.846, 5.44, -1.923], [-3.846, 10.879, -1.923], [-11.539, 10.879, -1.923], [0.0, 5.44, -1.923], [-7.693, 9.519, 0.0], [-3.846, 4.08, 0.0], [-3.846, 9.519, 0.0], [-7.693, 14.959, 0.0], [0.0, 4.08, 0.0], [-5.77, 13.599, 0.0], [-1.923, 8.159, 0.0], [-5.77, 8.159, 0.0], [-9.616, 13.599, 0.0], [-1.923, 2.72, 0.0], [-5.77, 12.239, 1.923], [-1.923, 6.8, 1.923], [-5.77, 6.8, 1.923], [-9.616, 12.239, 1.923], [1.923, 6.8, 1.923], [-7.693, 10.879, 1.923], [-3.846, 5.44, 1.923], [-3.846, 10.879, 1.923], [-11.539, 10.879, 1.923], [0.0, 5.44, 1.923], [-7.693, 9.519, 3.846], [-3.846, 4.08, 3.846], [-3.846, 9.519, 3.846], [-7.693, 14.959, 3.846], [0.0, 4.08, 3.846], [-5.77, 13.599, 3.846], [-1.923, 8.159, 3.846], [-5.77, 8.159, 3.846], [-9.616, 13.599, 3.846], [-1.923, 2.72, 3.846], [-5.757, 12.269, 5.793], [-1.955, 6.762, 5.789], [-5.788, 6.788, 5.764], [-9.597, 12.266, 5.798], [1.925, 6.775, 5.716], [-7.672, 10.894, 5.792], [-3.89, 5.406, 5.785], [-3.858, 10.866, 5.766], [-11.521, 10.899, 5.756], [-0.006, 5.43, 5.78], [-1.944, 2.748, 7.561], [-3.859, 9.451, 7.649], [-3.919, 3.971, 7.669], [-5.741, 13.704, 7.688], [-7.675, 15.021, 7.7], [-0.02, 4.085, 7.724], [-5.778, 8.114, 7.708], [-9.585, 13.633, 7.744], [-7.632, 9.578, 7.761], [-1.99, 8.024, 7.787], [1.889, 6.842, 9.426], [-3.923, 10.921, 9.451], [0.015, 0.137, 9.573], [-5.734, 6.611, 9.545], [-5.736, 12.382, 9.606], [-0.048, 5.487, 9.638], [-9.494, 12.24, 9.668], [-3.928, 5.15, 9.678], [-7.56, 10.854, 9.782], [-2.106, 6.747, 9.861], [-2.38, 2.411, 11.455], [-4.382, 9.875, 11.458], [-0.633, 8.986, 11.468], [-4.9, 13.381, 11.623], [-9.322, 13.568, 11.61], [-5.339, 7.69, 11.564], [-7.93, 15.478, 11.672], [0.547, 4.406, 11.67], [-6.932, 9.507, 11.657], [-2.826, 7.982, 11.833], [-9.573, 9.991, 12.627], [1.971, 6.014, 12.908], [-1.11, 3.459, 13.088], [-4.885, 11.366, 13.169], [-2.654, 5.614, 13.43], [-8.935, 12.525, 13.729], [-1.082, 9.614, 13.738], [-6.206, 6.556, 13.738], [-6.444, 13.409, 14.119], [1.278, 3.911, 14.418], [-7.333, 10.164, 14.306], [0.3, 0.507, 14.455], [-3.614, 8.923, 14.419], [0.282, 7.415, 14.503], [-0.907, 5.148, 15.453], [-7.971, 7.674, 15.534], [-4.194, 6.443, 15.596], [-8.059, 14.531, 15.932], [-1.13, 2.938, 17.04], [-8.747, 12.334, 17.19], [-1.065, 9.63, 16.921], [-4.888, 11.03, 17.034], [0.306, 7.201, 17.178], [0.312, 0.525, 17.291], [-3.545, 8.646, 17.232], [-7.359, 9.981, 17.081], [1.692, 4.972, 17.704], [-5.933, 14.414, 17.634], [-2.216, 6.308, 17.556], [-6.004, 7.626, 17.522], [-2.93, 4.03, 18.832], [0.882, 2.71, 18.925], [-2.866, 10.809, 18.866], [-6.636, 12.078, 18.883], [0.236, 7.211, 20.133], [-11.278, 11.229, 20.082], [-3.549, 8.575, 20.238], [-7.378, 9.895, 20.241], [-2.204, 6.211, 20.466], [1.659, 4.88, 20.523], [-6.025, 7.555, 20.479], [-6.016, 14.31, 20.459], [-0.881, 3.821, 20.725], [-8.518, 13.368, 20.739], [-4.673, 5.161, 20.693], [-4.634, 11.958, 20.739]]}, "structure_relaxed_in_r2scan": {"lattice_angstrom": [[3.846, 5.44, 0.0], [-11.539, 10.879, 0.0], [-0.841, 2.388, 38.418]], "species": ["Pt", "Pt", "Pt", "Pt", "Sb", "Sb", "Sb", "Sb", "Sb", "Sb", "Sb", "Sb", "Pt", "Pt", "Pt", "Si", "Pt", "Si", "Pt", "Pt", "Pt", "Pt", "Si", "Si", "Si", "Si", "Pt", "Pt", "Si", "Si", "Si", "Si", "Si", "Si", "Si", "Si", "Si", "Si", "Si", "Si", "Si", "Si", "Si", "Si", "Si", "Si", "Si", "Si", "Si", "Si", "Si", "Si", "Si", "Si", "Si", "Si", "Si", "Si", "Si", "Si", "Si", "Si", "Si", "Si", "Si", "Si", "Si", "Si", "Si", "Si", "Si", "Si", "Si", "Si", "Si", "Si", "Si", "Si", "Si", "Si", "Si", "Si", "Si", "Si", "Si", "Si", "Si", "Si", "Si", "Si", "Si", "Si", "Si", "Si", "Si", "Si", "Si", "Si", "Si", "Si", "Si", "Si", "Si", "Si", "Si", "Si", "Si", "Si", "Si", "Si", "Si", "Si", "Si", "Si", "Si", "Si", "Si", "Si", "Si", "Si", "Si", "Si", "Si", "Si", "Si", "Si", "Si", "Si", "Si", "Si", "Si", "Si", "Si", "Si", "Si", "Si", "Si", "Si", "Si", "Si", "Si", "Si", "Si", "Si", "Si", "Si", "Si", "Si", "Si", "Si", "Pt", "Pt", "Pt", "Pt", "Pt", "Pt", "Sb", "Pt", "Pt", "Sb", "Sb", "Sb", "Sb", "Sb", "Sb", "Sb", "Pt", "Pt", "Pt", "Pt", "Sb", "Sb", "Sb", "Sb", "Pt", "Pt", "Pt", "Pt", "Sb", "Sb", "Sb", "Sb", "Pt", "Pt", "Pt", "Pt", "Sb", "Sb", "Sb", "Sb", "Pt", "Pt", "Pt", "Pt", "Sb", "Sb", "Sb", "Sb"], "cartesian_positions_angstrom": [[-8.472, 8.714, -16.358], [-4.452, 7.394, -16.105], [2.762, 4.866, -16.062], [-0.672, 6.027, -16.208], [-1.367, 3.66, -15.231], [-9.042, 13.199, -15.083], [-5.458, 5.172, -14.93], [-5.464, 11.971, -14.757], [-6.47, 15.21, -14.802], [-6.438, 8.428, -14.61], [-2.278, 7.363, -14.586], [1.229, 6.132, -14.303], [-7.78, 10.735, -13.863], [0.147, 8.897, -13.962], [-3.404, 11.778, -13.055], [-0.002, 2.816, -13.042], [-7.156, 13.365, -12.972], [-2.644, 5.322, -12.834], [-10.278, 11.781, -13.124], [-5.394, 9.81, -12.507], [1.254, 4.691, -12.011], [-2.246, 2.193, -11.862], [-7.664, 9.758, -11.724], [-7.758, 15.532, -11.908], [-5.061, 13.149, -11.799], [-0.698, 8.366, -11.723], [-4.815, 5.291, -11.864], [-2.929, 7.498, -11.676], [-5.585, 7.64, -11.607], [-1.1, 4.25, -11.478], [-3.264, 9.873, -11.424], [-9.251, 13.424, -11.665], [1.922, 6.682, -9.753], [-7.612, 10.94, -9.664], [-5.641, 12.239, -9.661], [-0.073, 5.352, -9.634], [-2.032, 6.758, -9.6], [-11.426, 10.896, -9.675], [-4.007, 5.475, -9.579], [-5.814, 6.927, -9.36], [-3.771, 10.888, -9.378], [-9.521, 12.304, -9.6], [-1.963, 2.613, -7.774], [-7.702, 9.608, -7.7], [-5.738, 13.628, -7.745], [-1.944, 8.114, -7.67], [-7.655, 14.993, -7.732], [-3.869, 4.001, -7.742], [-0.053, 3.997, -7.718], [-3.817, 9.508, -7.54], [1.953, 2.762, -7.688], [-5.793, 8.288, -7.525], [-5.767, 12.275, -5.794], [-1.922, 6.756, -5.762], [-5.755, 6.795, -5.734], [-9.619, 12.272, -5.771], [1.907, 6.774, -5.793], [-7.704, 10.922, -5.761], [-3.848, 5.399, -5.81], [-3.843, 10.92, -5.707], [-11.529, 10.885, -5.784], [-0.01, 5.391, -5.796], [-7.693, 9.519, -3.846], [-3.846, 4.08, -3.846], [-3.846, 9.519, -3.846], [-7.693, 14.959, -3.846], [0.0, 4.08, -3.846], [-5.77, 13.599, -3.846], [-1.923, 8.159, -3.846], [-5.77, 8.159, -3.846], [-9.616, 13.599, -3.846], [-1.923, 2.72, -3.846], [-5.77, 12.239, -1.923], [-1.923, 6.8, -1.923], [-5.77, 6.8, -1.923], [-9.616, 12.239, -1.923], [1.923, 6.8, -1.923], [-7.693, 10.879, -1.923], [-3.846, 5.44, -1.923], [-3.846, 10.879, -1.923], [-11.539, 10.879, -1.923], [0.0, 5.44, -1.923], [-7.693, 9.519, 0.0], [-3.846, 4.08, 0.0], [-3.846, 9.519, 0.0], [-7.693, 14.959, 0.0], [0.0, 4.08, 0.0], [-5.77, 13.599, 0.0], [-1.923, 8.159, 0.0], [-5.77, 8.159, 0.0], [-9.616, 13.599, 0.0], [-1.923, 2.72, 0.0], [-5.77, 12.239, 1.923], [-1.923, 6.8, 1.923], [-5.77, 6.8, 1.923], [-9.616, 12.239, 1.923], [1.923, 6.8, 1.923], [-7.693, 10.879, 1.923], [-3.846, 5.44, 1.923], [-3.846, 10.879, 1.923], [-11.539, 10.879, 1.923], [0.0, 5.44, 1.923], [-7.693, 9.519, 3.846], [-3.846, 4.08, 3.846], [-3.846, 9.519, 3.846], [-7.693, 14.959, 3.846], [0.0, 4.08, 3.846], [-5.77, 13.599, 3.846], [-1.923, 8.159, 3.846], [-5.77, 8.159, 3.846], [-9.616, 13.599, 3.846], [-1.923, 2.72, 3.846], [-5.75, 12.269, 5.78], [-1.942, 6.774, 5.793], [-5.77, 6.799, 5.765], [-9.598, 12.27, 5.797], [1.932, 6.784, 5.72], [-7.668, 10.902, 5.78], [-3.874, 5.414, 5.783], [-3.844, 10.88, 5.753], [-11.521, 10.9, 5.754], [0.002, 5.436, 5.774], [-1.922, 2.758, 7.565], [-3.831, 9.481, 7.638], [-3.89, 3.993, 7.673], [-5.733, 13.717, 7.652], [-7.677, 15.019, 7.689], [-0.005, 4.103, 7.717], [-5.753, 8.145, 7.693], [-9.586, 13.63, 7.743], [-7.621, 9.587, 7.737], [-1.965, 8.054, 7.778], [1.914, 6.847, 9.428], [-3.886, 10.977, 9.425], [0.026, 0.121, 9.564], [-5.692, 6.652, 9.528], [-5.737, 12.402, 9.566], [-0.051, 5.518, 9.621], [-9.496, 12.226, 9.655], [-3.884, 5.186, 9.688], [-7.554, 10.861, 9.741], [-2.092, 6.799, 9.845], [-2.351, 2.366, 11.492], [-4.356, 9.944, 11.426], [-0.564, 9.024, 11.486], [-4.944, 13.423, 11.583], [-9.36, 13.566, 11.588], [-5.294, 7.754, 11.54], [-7.952, 15.468, 11.675], [0.55, 4.446, 11.638], [-6.948, 9.533, 11.651], [-2.794, 8.065, 11.834], [-9.624, 9.943, 12.697], [1.969, 5.979, 12.965], [-1.059, 3.495, 13.07], [-4.918, 11.441, 13.11], [-2.607, 5.634, 13.436], [-8.94, 12.454, 13.656], [-1.073, 9.597, 13.769], [-6.196, 6.527, 13.67], [-6.495, 13.386, 14.2], [1.338, 3.82, 14.468], [-7.303, 10.123, 14.28], [0.282, 0.494, 14.537], [-3.608, 8.81, 14.455], [0.242, 7.38, 14.556], [-0.874, 5.091, 15.495], [-7.933, 7.59, 15.434], [-4.223, 6.346, 15.582], [-8.064, 14.469, 16.066], [-1.126, 2.944, 17.108], [-8.736, 12.223, 17.26], [-1.09, 9.606, 17.02], [-4.898, 10.959, 16.975], [0.329, 7.176, 17.211], [0.257, 0.549, 17.293], [-3.584, 8.581, 17.277], [-7.398, 9.887, 17.001], [1.658, 4.944, 17.772], [-5.93, 14.314, 17.708], [-2.22, 6.276, 17.571], [-6.054, 7.535, 17.431], [-2.944, 3.999, 18.881], [0.9, 2.654, 18.977], [-2.995, 10.847, 18.928], [-6.58, 11.876, 18.869], [0.213, 7.144, 20.197], [-11.288, 11.127, 20.075], [-3.636, 8.531, 20.261], [-7.423, 9.847, 20.414], [-2.256, 6.166, 20.506], [1.64, 4.841, 20.656], [-6.098, 7.503, 20.773], [-6.078, 14.248, 20.446], [-0.929, 3.758, 20.765], [-8.563, 13.287, 20.718], [-4.762, 5.122, 20.663], [-4.702, 11.909, 20.808]]}}, {"contact_face": "(10-11)", "contact_strains_percent": [6.3, -4.9], "area_angstrom2": 83.7, "formula": "Pt30Sb24Si109", "electron_barrier_eV": 0.79, "hole_barrier_eV": 0.33, "interface_energy_J_per_m2": 0.07, "k_mesh": [4, 2, 1], "largest_force_eV_per_angstrom": 0.1, "relaxation_settled": true, "thickest_mixed_layer_angstrom": 1.6, "contact_atoms": 54, "contact_atoms_over_3.6_angstrom_from_the_semiconductors": 28, "structure_from_the_learned_potential": {"lattice_angstrom": [[3.846, 5.44, 0.0], [-11.539, 5.44, 0.0], [-4.485, 0.046, 39.596]], "species": ["Pt", "Pt", "Pt", "Sb", "Sb", "Sb", "Sb", "Pt", "Sb", "Sb", "Pt", "Pt", "Pt", "Si", "Si", "Si", "Si", "Si", "Pt", "Pt", "Si", "Pt", "Si", "Si", "Si", "Si", "Si", "Si", "Si", "Si", "Si", "Si", "Si", "Si", "Si", "Si", "Si", "Si", "Si", "Si", "Si", "Si", "Si", "Si", "Si", "Si", "Si", "Si", "Si", "Si", "Si", "Si", "Si", "Si", "Si", "Si", "Si", "Si", "Si", "Si", "Si", "Si", "Si", "Si", "Si", "Si", "Si", "Si", "Si", "Si", "Si", "Si", "Si", "Si", "Si", "Si", "Si", "Si", "Si", "Si", "Si", "Si", "Si", "Si", "Si", "Si", "Si", "Si", "Si", "Si", "Si", "Si", "Si", "Si", "Si", "Si", "Si", "Si", "Si", "Si", "Si", "Si", "Si", "Si", "Si", "Si", "Si", "Si", "Si", "Si", "Si", "Si", "Si", "Si", "Si", "Si", "Si", "Si", "Si", "Si", "Si", "Pt", "Si", "Si", "Pt", "Si", "Si", "Pt", "Pt", "Pt", "Pt", "Sb", "Sb", "Sb", "Pt", "Pt", "Sb", "Sb", "Sb", "Pt", "Pt", "Pt", "Sb", "Sb", "Sb", "Pt", "Pt", "Pt", "Sb", "Sb", "Sb", "Pt", "Pt", "Pt", "Sb", "Sb", "Sb", "Pt", "Pt", "Pt", "Sb", "Sb", "Sb"], "cartesian_positions_angstrom": [[-2.177, 4.864, -15.397], [0.44, 1.328, -15.111], [-4.687, 8.636, -15.071], [-3.978, 3.071, -14.286], [2.448, 5.018, -14.019], [-6.337, 6.821, -13.708], [-3.212, 6.735, -13.802], [-8.945, 7.729, -13.654], [-0.903, 3.123, -13.701], [-9.501, 5.131, -13.437], [-0.098, 5.725, -13.634], [-6.326, 4.085, -13.385], [-7.751, 9.588, -11.829], [-4.735, 3.953, -11.53], [-7.846, 3.958, -11.469], [1.857, 2.894, -11.446], [-0.093, 6.83, -11.566], [-5.973, 8.094, -11.385], [-2.396, 7.533, -11.4], [-2.344, 3.111, -11.324], [-0.169, 4.208, -11.326], [-3.771, 5.329, -9.93], [3.81, 5.386, -9.834], [-9.676, 6.792, -9.651], [-1.861, 1.481, -9.658], [-7.746, 5.43, -9.627], [-5.703, 6.614, -9.596], [0.101, 5.527, -9.351], [-1.95, 6.663, -9.289], [-3.826, 4.205, -7.86], [-7.698, 9.526, -7.8], [-5.788, 8.108, -7.738], [-9.594, 8.117, -7.698], [-7.727, 4.058, -7.705], [-1.948, 2.759, -7.685], [-5.732, 2.816, -7.606], [0.03, 4.012, -7.586], [-5.774, 6.797, -5.777], [-1.92, 6.819, -5.752], [-9.612, 6.78, -5.764], [-1.909, 1.368, -5.775], [-7.697, 5.425, -5.777], [-3.84, 5.441, -5.809], [-11.538, 5.414, -5.814], [0.01, 5.461, -5.741], [-7.693, 4.08, -3.846], [-3.846, 4.08, -3.846], [-7.693, 9.519, -3.846], [0.0, 4.08, -3.846], [-5.77, 8.159, -3.846], [-5.77, 2.72, -3.846], [-9.616, 8.159, -3.846], [-1.923, 2.72, -3.846], [-5.77, 6.8, -1.923], [-1.923, 6.8, -1.923], [-9.616, 6.8, -1.923], [-1.923, 1.36, -1.923], [-7.693, 5.44, -1.923], [-3.846, 5.44, -1.923], [-11.539, 5.44, -1.923], [0.0, 5.44, -1.923], [-7.693, 4.08, 0.0], [-3.846, 4.08, 0.0], [-7.693, 9.519, 0.0], [0.0, 4.08, 0.0], [-5.77, 8.159, 0.0], [-5.77, 2.72, 0.0], [-9.616, 8.159, 0.0], [-1.923, 2.72, 0.0], [-5.77, 6.8, 1.923], [-1.923, 6.8, 1.923], [-9.616, 6.8, 1.923], [-1.923, 1.36, 1.923], [-7.693, 5.44, 1.923], [-3.846, 5.44, 1.923], [-11.539, 5.44, 1.923], [0.0, 5.44, 1.923], [-7.693, 4.08, 3.846], [-3.846, 4.08, 3.846], [-7.693, 9.519, 3.846], [0.0, 4.08, 3.846], [-5.77, 8.159, 3.846], [-5.77, 2.72, 3.846], [-9.616, 8.159, 3.846], [-1.923, 2.72, 3.846], [-5.771, 6.783, 5.77], [-1.92, 6.809, 5.789], [-9.633, 6.779, 5.735], [-1.919, 1.377, 5.791], [-7.7, 5.429, 5.76], [-3.841, 5.432, 5.802], [-11.553, 5.423, 5.776], [0.001, 5.458, 5.764], [-7.701, 4.033, 7.653], [1.876, 2.711, 7.628], [-7.719, 9.466, 7.685], [-1.909, 2.752, 7.726], [-5.759, 2.717, 7.737], [-0.003, 4.134, 7.704], [-5.778, 8.11, 7.716], [-3.836, 4.098, 7.767], [-9.678, 6.697, 9.452], [-7.739, 5.402, 9.536], [3.77, 5.393, 9.597], [0.015, 5.539, 9.62], [-5.782, 6.714, 9.643], [-1.895, 1.428, 9.677], [-1.928, 6.863, 9.724], [-3.805, 5.418, 9.754], [-9.702, 8.017, 11.33], [-7.799, 9.368, 11.443], [-7.791, 4.098, 11.468], [0.112, 4.163, 11.499], [-5.838, 8.12, 11.517], [-5.778, 2.854, 11.636], [-1.761, 2.714, 11.708], [-3.725, 4.115, 11.781], [-10.069, 6.781, 13.304], [-8.09, 5.349, 13.426], [0.812, 5.196, 13.539], [-6.506, 7.124, 13.542], [-1.014, 1.386, 13.603], [-2.473, 7.39, 13.752], [-8.237, 9.935, 13.701], [-3.062, 5.004, 13.892], [-2.888, 2.583, 14.444], [-5.249, 5.383, 14.436], [1.283, 3.172, 14.793], [-0.707, 6.34, 14.978], [-7.019, 3.895, 15.058], [-7.564, 8.334, 15.25], [-0.047, 1.352, 16.369], [-5.226, 8.264, 16.414], [-2.538, 4.83, 16.621], [-2.782, 1.986, 16.803], [-5.275, 5.431, 16.826], [-7.908, 6.122, 16.776], [-5.42, 2.709, 17.021], [1.067, 4.727, 16.997], [-10.076, 4.934, 17.871], [-0.888, 3.319, 18.224], [-3.507, 6.813, 18.354], [-7.955, 9.044, 19.376], [-2.747, 1.879, 19.651], [-5.409, 5.445, 19.67], [1.052, 4.383, 19.777], [-5.421, 2.623, 19.792], [-8.079, 6.225, 19.527], [0.795, 1.607, 19.812], [-1.644, 5.317, 20.061], [-4.404, 8.932, 19.835], [-3.629, 3.979, 21.336], [-6.466, 7.762, 21.199], [2.747, 5.844, 21.328], [0.864, 4.331, 22.562], [-5.584, 2.543, 22.527], [-8.232, 6.087, 22.332], [-1.682, 5.159, 22.856], [-4.34, 8.676, 22.601], [0.872, 1.567, 22.845], [-1.875, 2.405, 23.131], [-4.476, 5.984, 23.04], [-7.184, 9.702, 23.019]]}, "structure_relaxed_in_r2scan": {"lattice_angstrom": [[3.846, 5.44, 0.0], [-11.539, 5.44, 0.0], [-4.201, 0.136, 39.586]], "species": ["Pt", "Pt", "Pt", "Sb", "Sb", "Sb", "Sb", "Pt", "Sb", "Sb", "Pt", "Pt", "Pt", "Si", "Si", "Si", "Si", "Si", "Pt", "Pt", "Si", "Pt", "Si", "Si", "Si", "Si", "Si", "Si", "Si", "Si", "Si", "Si", "Si", "Si", "Si", "Si", "Si", "Si", "Si", "Si", "Si", "Si", "Si", "Si", "Si", "Si", "Si", "Si", "Si", "Si", "Si", "Si", "Si", "Si", "Si", "Si", "Si", "Si", "Si", "Si", "Si", "Si", "Si", "Si", "Si", "Si", "Si", "Si", "Si", "Si", "Si", "Si", "Si", "Si", "Si", "Si", "Si", "Si", "Si", "Si", "Si", "Si", "Si", "Si", "Si", "Si", "Si", "Si", "Si", "Si", "Si", "Si", "Si", "Si", "Si", "Si", "Si", "Si", "Si", "Si", "Si", "Si", "Si", "Si", "Si", "Si", "Si", "Si", "Si", "Si", "Si", "Si", "Si", "Si", "Si", "Si", "Si", "Si", "Si", "Si", "Si", "Pt", "Si", "Si", "Pt", "Si", "Si", "Pt", "Pt", "Pt", "Pt", "Sb", "Sb", "Sb", "Pt", "Pt", "Sb", "Sb", "Sb", "Pt", "Pt", "Pt", "Sb", "Sb", "Sb", "Pt", "Pt", "Pt", "Sb", "Sb", "Sb", "Pt", "Pt", "Pt", "Sb", "Sb", "Sb", "Pt", "Pt", "Pt", "Sb", "Sb", "Sb"], "cartesian_positions_angstrom": [[-2.311, 4.81, -15.377], [0.24, 1.275, -15.058], [-4.827, 8.52, -15.142], [-4.106, 2.958, -14.331], [2.252, 4.963, -13.969], [-6.465, 6.818, -13.624], [-3.333, 6.683, -13.785], [-9.054, 7.667, -13.67], [-1.019, 3.124, -13.68], [-9.574, 5.06, -13.536], [-0.286, 5.719, -13.447], [-6.414, 4.109, -13.349], [-7.778, 9.582, -11.844], [-4.777, 3.963, -11.552], [-7.822, 3.902, -11.413], [1.834, 2.864, -11.448], [-0.07, 6.842, -11.421], [-5.98, 8.092, -11.356], [-2.397, 7.489, -11.458], [-2.353, 3.128, -11.252], [-0.187, 4.183, -11.299], [-3.801, 5.322, -9.937], [3.791, 5.363, -9.83], [-9.688, 6.755, -9.655], [-1.852, 1.464, -9.612], [-7.747, 5.4, -9.596], [-5.743, 6.614, -9.576], [0.11, 5.529, -9.325], [-1.963, 6.648, -9.3], [-3.823, 4.215, -7.84], [-7.718, 9.509, -7.805], [-5.814, 8.08, -7.712], [-9.6, 8.095, -7.698], [-7.755, 4.03, -7.685], [-1.954, 2.77, -7.67], [-5.734, 2.818, -7.635], [0.032, 4.0, -7.574], [-5.792, 6.784, -5.757], [-1.929, 6.825, -5.759], [-9.624, 6.772, -5.76], [-1.916, 1.366, -5.773], [-7.713, 5.413, -5.77], [-3.849, 5.444, -5.807], [-11.549, 5.406, -5.821], [0.001, 5.465, -5.738], [-7.693, 4.08, -3.846], [-3.846, 4.08, -3.846], [-7.693, 9.519, -3.846], [0.0, 4.08, -3.846], [-5.77, 8.159, -3.846], [-5.77, 2.72, -3.846], [-9.616, 8.159, -3.846], [-1.923, 2.72, -3.846], [-5.77, 6.8, -1.923], [-1.923, 6.8, -1.923], [-9.616, 6.8, -1.923], [-1.923, 1.36, -1.923], [-7.693, 5.44, -1.923], [-3.846, 5.44, -1.923], [-11.539, 5.44, -1.923], [0.0, 5.44, -1.923], [-7.693, 4.08, 0.0], [-3.846, 4.08, 0.0], [-7.693, 9.519, 0.0], [0.0, 4.08, 0.0], [-5.77, 8.159, 0.0], [-5.77, 2.72, 0.0], [-9.616, 8.159, 0.0], [-1.923, 2.72, 0.0], [-5.77, 6.8, 1.923], [-1.923, 6.8, 1.923], [-9.616, 6.8, 1.923], [-1.923, 1.36, 1.923], [-7.693, 5.44, 1.923], [-3.846, 5.44, 1.923], [-11.539, 5.44, 1.923], [0.0, 5.44, 1.923], [-7.693, 4.08, 3.846], [-3.846, 4.08, 3.846], [-7.693, 9.519, 3.846], [0.0, 4.08, 3.846], [-5.77, 8.159, 3.846], [-5.77, 2.72, 3.846], [-9.616, 8.159, 3.846], [-1.923, 2.72, 3.846], [-5.776, 6.794, 5.774], [-1.915, 6.819, 5.788], [-9.636, 6.788, 5.737], [-1.914, 1.383, 5.794], [-7.705, 5.436, 5.758], [-3.841, 5.446, 5.796], [-11.55, 5.423, 5.774], [0.004, 5.464, 5.754], [-7.694, 4.045, 7.652], [1.874, 2.722, 7.624], [-7.718, 9.47, 7.679], [-1.91, 2.765, 7.728], [-5.756, 2.728, 7.73], [-0.002, 4.146, 7.688], [-5.771, 8.123, 7.717], [-3.835, 4.111, 7.761], [-9.671, 6.709, 9.445], [-7.736, 5.414, 9.533], [3.779, 5.404, 9.577], [0.013, 5.542, 9.602], [-5.78, 6.726, 9.636], [-1.888, 1.429, 9.67], [-1.934, 6.864, 9.694], [-3.81, 5.423, 9.755], [-9.675, 8.031, 11.315], [-7.784, 9.377, 11.405], [-7.799, 4.12, 11.464], [0.12, 4.16, 11.471], [-5.83, 8.13, 11.509], [-5.793, 2.862, 11.602], [-1.758, 2.714, 11.7], [-3.73, 4.1, 11.768], [-10.056, 6.85, 13.339], [-8.098, 5.377, 13.43], [0.805, 5.247, 13.48], [-6.504, 7.156, 13.546], [-1.032, 1.413, 13.644], [-2.438, 7.41, 13.715], [-8.198, 9.988, 13.646], [-3.089, 5.016, 13.9], [-2.924, 2.607, 14.469], [-5.262, 5.404, 14.486], [1.276, 3.285, 14.792], [-0.705, 6.327, 14.921], [-7.012, 3.874, 15.033], [-7.586, 8.393, 15.217], [-0.077, 1.447, 16.402], [-5.264, 8.368, 16.413], [-2.525, 4.923, 16.659], [-2.843, 2.12, 16.827], [-5.269, 5.528, 16.872], [-7.886, 6.19, 16.777], [-5.416, 2.804, 17.032], [1.097, 4.827, 16.965], [-10.066, 5.025, 17.835], [-0.86, 3.411, 18.222], [-3.447, 6.873, 18.394], [-7.886, 9.11, 19.399], [-2.692, 1.927, 19.646], [-5.326, 5.498, 19.724], [1.138, 4.376, 19.763], [-5.344, 2.719, 19.766], [-7.967, 6.261, 19.516], [0.873, 1.645, 19.79], [-1.523, 5.36, 20.079], [-4.292, 8.996, 19.868], [-3.45, 3.905, 21.358], [-6.404, 7.914, 21.213], [2.761, 5.928, 21.342], [0.952, 4.332, 22.552], [-5.438, 2.512, 22.533], [-8.072, 6.18, 22.389], [-1.582, 5.158, 22.886], [-4.153, 8.618, 22.57], [1.012, 1.589, 22.704], [-1.759, 2.414, 23.15], [-4.357, 5.954, 22.964], [-7.07, 9.778, 22.991]]}}, {"contact_face": "(0001)", "contact_strains_percent": [6.3, 4.2], "area_angstrom2": 83.7, "formula": "Pt38Sb30Si105", "electron_barrier_eV": 0.75, "hole_barrier_eV": 0.37, "interface_energy_J_per_m2": -0.03, "k_mesh": [4, 4, 1], "largest_force_eV_per_angstrom": 0.087, "relaxation_settled": true, "thickest_mixed_layer_angstrom": 1.3, "contact_atoms": 68, "contact_atoms_over_3.6_angstrom_from_the_semiconductors": 44, "structure_from_the_learned_potential": {"lattice_angstrom": [[-7.693, 0.0, 0.0], [-3.846, -10.879, 0.0], [-1.817, -2.239, 42.441]], "species": ["Pt", "Pt", "Pt", "Pt", "Pt", "Sb", "Sb", "Sb", "Sb", "Sb", "Pt", "Si", "Pt", "Pt", "Pt", "Pt", "Pt", "Si", "Si", "Si", "Pt", "Si", "Si", "Si", "Si", "Si", "Si", "Si", "Si", "Si", "Si", "Si", "Si", "Si", "Si", "Si", "Si", "Si", "Si", "Si", "Si", "Si", "Si", "Si", "Si", "Si", "Si", "Si", "Si", "Si", "Si", "Si", "Si", "Si", "Si", "Si", "Si", "Si", "Si", "Si", "Si", "Si", "Si", "Si", "Si", "Si", "Si", "Si", "Si", "Si", "Si", "Si", "Si", "Si", "Si", "Si", "Si", "Si", "Si", "Si", "Si", "Si", "Si", "Si", "Si", "Si", "Si", "Si", "Si", "Si", "Si", "Si", "Si", "Si", "Si", "Si", "Si", "Si", "Si", "Si", "Si", "Si", "Si", "Si", "Si", "Si", "Si", "Si", "Si", "Si", "Si", "Si", "Si", "Si", "Si", "Si", "Si", "Si", "Si", "Si", "Si", "Si", "Pt", "Pt", "Pt", "Pt", "Pt", "Pt", "Sb", "Sb", "Sb", "Sb", "Sb", "Pt", "Pt", "Pt", "Pt", "Pt", "Sb", "Sb", "Sb", "Sb", "Sb", "Pt", "Pt", "Pt", "Pt", "Pt", "Sb", "Sb", "Sb", "Sb", "Sb", "Pt", "Pt", "Pt", "Pt", "Pt", "Sb", "Sb", "Sb", "Sb", "Sb", "Pt", "Pt", "Pt", "Pt", "Pt", "Sb", "Sb", "Sb", "Sb", "Sb"], "cartesian_positions_angstrom": [[-10.083, -7.891, -15.929], [-6.4, -1.038, -15.865], [-6.165, -6.038, -15.856], [-6.395, -10.041, -15.962], [-2.518, -3.892, -15.472], [-5.078, -3.126, -14.908], [-1.221, -1.257, -14.862], [-8.628, -5.921, -14.743], [-8.774, -9.862, -14.616], [-4.704, -7.857, -14.43], [-5.809, -5.028, -13.253], [-3.264, -4.647, -13.142], [-5.725, -10.227, -13.116], [-5.733, -1.194, -13.038], [-2.876, -2.282, -13.011], [-7.909, -8.629, -12.345], [-9.11, -5.99, -12.158], [-11.277, -10.701, -12.061], [-6.485, -3.157, -11.898], [-3.819, -0.379, -11.895], [-4.116, -6.741, -11.843], [-1.24, -3.471, -11.77], [-6.827, -6.478, -11.65], [-10.183, -8.493, -11.607], [-5.604, -8.571, -11.432], [-3.876, -5.478, -9.789], [-5.785, -4.011, -9.726], [-1.872, -4.19, -9.635], [-11.521, -10.875, -9.644], [-7.603, -5.54, -9.586], [-7.728, -10.783, -9.581], [-9.67, -9.434, -9.497], [-5.736, -9.565, -9.373], [-3.849, -6.716, -7.731], [-1.922, -2.752, -7.742], [-7.688, -1.41, -7.76], [-3.853, -1.391, -7.746], [-5.771, -2.74, -7.738], [-7.661, -6.829, -7.639], [-9.635, -8.086, -7.618], [-5.723, -8.122, -7.577], [-9.619, -9.528, -5.763], [-5.752, -9.548, -5.732], [-5.767, -4.065, -5.782], [-1.925, -4.063, -5.778], [-7.692, -5.417, -5.759], [-3.847, -5.417, -5.77], [-3.844, -0.018, -5.797], [0.01, -0.035, -5.806], [-7.693, -6.8, -3.846], [-3.846, -6.8, -3.846], [-3.846, -1.36, -3.846], [-7.693, -1.36, -3.846], [-5.77, -2.72, -3.846], [-1.923, -2.72, -3.846], [-5.77, -8.159, -3.846], [-9.616, -8.159, -3.846], [-5.77, -4.08, -1.923], [-1.923, -4.08, -1.923], [-5.77, -9.519, -1.923], [-9.616, -9.519, -1.923], [-3.846, 0.0, -1.923], [0.0, 0.0, -1.923], [-3.846, -5.44, -1.923], [-7.693, -5.44, -1.923], [-3.846, -1.36, 0.0], [-7.693, -1.36, 0.0], [-3.846, -6.8, 0.0], [-7.693, -6.8, 0.0], [-5.77, -8.159, 0.0], [-9.616, -8.159, 0.0], [-1.923, -2.72, 0.0], [-5.77, -2.72, 0.0], [-5.77, -9.519, 1.923], [-9.616, -9.519, 1.923], [-1.923, -4.08, 1.923], [-5.77, -4.08, 1.923], [-3.846, -5.44, 1.923], [-7.693, -5.44, 1.923], [0.0, 0.0, 1.923], [-3.846, 0.0, 1.923], [-3.846, -6.8, 3.846], [-7.693, -6.8, 3.846], [-7.693, -1.36, 3.846], [-3.846, -1.36, 3.846], [-1.923, -2.72, 3.846], [-5.77, -2.72, 3.846], [-9.616, -8.159, 3.846], [-5.77, -8.159, 3.846], [-1.936, -4.093, 5.756], [-5.786, -4.1, 5.761], [-9.602, -9.505, 5.792], [-5.767, -9.502, 5.802], [0.008, 0.025, 5.738], [-3.84, 0.004, 5.771], [-7.709, -5.457, 5.794], [-3.859, -5.446, 5.76], [-7.703, -1.376, 7.607], [-3.832, -6.8, 7.679], [-3.875, -1.39, 7.671], [-1.916, -2.719, 7.658], [-5.784, -2.728, 7.672], [-7.691, -6.806, 7.747], [-9.621, -8.15, 7.74], [-5.777, -8.135, 7.754], [-3.944, -10.856, 9.449], [-3.718, -5.412, 9.55], [-7.843, -10.864, 9.538], [-5.683, -4.113, 9.566], [-1.776, -4.064, 9.576], [-5.9, -9.554, 9.645], [-7.574, -5.495, 9.701], [-9.768, -9.478, 9.688], [-7.819, -0.934, 11.55], [-1.566, -2.819, 11.576], [-3.544, -6.449, 11.652], [-3.854, -0.636, 11.786], [-5.673, -3.44, 11.808], [-10.189, -8.584, 11.913], [-7.243, -6.188, 12.026], [-6.303, -9.558, 12.036], [-2.33, -4.834, 12.836], [-5.909, -1.292, 12.855], [-3.564, -2.73, 12.878], [-7.687, -4.034, 13.053], [-8.014, -8.192, 13.034], [-5.174, -5.471, 13.099], [-4.199, -10.1, 13.106], [-5.605, -7.864, 14.546], [-9.448, -10.012, 14.652], [-1.71, -1.306, 14.698], [-5.739, -3.528, 15.016], [-9.543, -5.747, 15.157], [-4.218, -1.342, 15.652], [-8.034, -7.882, 15.888], [-8.244, -3.471, 15.948], [-4.442, -5.762, 15.965], [-4.212, -9.943, 15.887], [-7.194, -5.698, 17.428], [-3.386, -3.458, 17.361], [-7.349, -1.266, 17.395], [-7.242, -10.097, 17.218], [-3.487, -7.848, 17.467], [-8.75, -7.773, 18.549], [-4.806, -5.644, 18.678], [-8.72, -3.484, 18.622], [-4.898, -1.284, 18.408], [-4.941, -10.016, 18.531], [-9.539, -5.648, 20.105], [-5.648, -3.429, 20.015], [-1.768, -1.305, 20.04], [-9.454, -9.992, 19.974], [-5.675, -7.837, 20.071], [-8.076, -7.814, 21.234], [-4.246, -5.661, 21.352], [-8.006, -3.516, 21.244], [-4.174, -1.283, 21.081], [-4.152, -9.986, 21.134], [-7.168, -5.672, 22.758], [-3.384, -3.445, 22.677], [-7.275, -1.273, 22.616], [-7.237, -9.988, 22.629], [-3.368, -7.856, 22.686], [-8.703, -7.8, 23.941], [-4.746, -5.619, 24.109], [-8.673, -3.442, 23.882], [-4.858, -1.263, 23.714], [-4.834, -10.009, 23.79], [-9.852, -5.669, 25.14], [-5.909, -3.324, 25.066], [-1.896, -1.254, 25.281], [-9.499, -10.082, 25.229], [-5.646, -7.946, 25.369]]}, "structure_relaxed_in_r2scan": {"lattice_angstrom": [[-7.693, 0.0, 0.0], [-3.846, -10.879, 0.0], [-1.833, -2.178, 42.418]], "species": ["Pt", "Pt", "Pt", "Pt", "Pt", "Sb", "Sb", "Sb", "Sb", "Sb", "Pt", "Si", "Pt", "Pt", "Pt", "Pt", "Pt", "Si", "Si", "Si", "Pt", "Si", "Si", "Si", "Si", "Si", "Si", "Si", "Si", "Si", "Si", "Si", "Si", "Si", "Si", "Si", "Si", "Si", "Si", "Si", "Si", "Si", "Si", "Si", "Si", "Si", "Si", "Si", "Si", "Si", "Si", "Si", "Si", "Si", "Si", "Si", "Si", "Si", "Si", "Si", "Si", "Si", "Si", "Si", "Si", "Si", "Si", "Si", "Si", "Si", "Si", "Si", "Si", "Si", "Si", "Si", "Si", "Si", "Si", "Si", "Si", "Si", "Si", "Si", "Si", "Si", "Si", "Si", "Si", "Si", "Si", "Si", "Si", "Si", "Si", "Si", "Si", "Si", "Si", "Si", "Si", "Si", "Si", "Si", "Si", "Si", "Si", "Si", "Si", "Si", "Si", "Si", "Si", "Si", "Si", "Si", "Si", "Si", "Si", "Si", "Si", "Si", "Pt", "Pt", "Pt", "Pt", "Pt", "Pt", "Sb", "Sb", "Sb", "Sb", "Sb", "Pt", "Pt", "Pt", "Pt", "Pt", "Sb", "Sb", "Sb", "Sb", "Sb", "Pt", "Pt", "Pt", "Pt", "Pt", "Sb", "Sb", "Sb", "Sb", "Sb", "Pt", "Pt", "Pt", "Pt", "Pt", "Sb", "Sb", "Sb", "Sb", "Sb", "Pt", "Pt", "Pt", "Pt", "Pt", "Sb", "Sb", "Sb", "Sb", "Sb"], "cartesian_positions_angstrom": [[-9.986, -7.944, -15.922], [-6.17, -0.846, -15.875], [-6.114, -6.011, -15.839], [-6.217, -10.06, -15.942], [-2.537, -3.945, -15.492], [-5.172, -3.29, -15.183], [-0.924, -1.279, -14.684], [-8.597, -5.907, -14.804], [-8.607, -9.823, -14.565], [-4.683, -7.907, -14.496], [-5.865, -4.872, -13.188], [-3.379, -4.596, -13.186], [-5.855, -10.227, -13.135], [-5.892, -1.232, -13.084], [-2.798, -2.318, -13.073], [-7.958, -8.497, -12.382], [-9.197, -5.933, -12.281], [-11.355, -10.685, -12.047], [-6.576, -3.083, -11.784], [-3.855, -0.612, -11.902], [-4.17, -6.746, -11.885], [-1.289, -3.487, -11.723], [-6.901, -6.393, -11.65], [-10.238, -8.483, -11.633], [-5.695, -8.537, -11.465], [-3.913, -5.504, -9.794], [-5.778, -3.986, -9.681], [-1.899, -4.236, -9.606], [-11.547, -10.875, -9.635], [-7.581, -5.51, -9.529], [-7.751, -10.82, -9.624], [-9.677, -9.437, -9.533], [-5.773, -9.564, -9.41], [-3.868, -6.734, -7.745], [-1.936, -2.762, -7.743], [-7.702, -1.412, -7.752], [-3.858, -1.38, -7.747], [-5.77, -2.73, -7.704], [-7.654, -6.835, -7.623], [-9.635, -8.093, -7.64], [-5.735, -8.149, -7.582], [-9.624, -9.525, -5.771], [-5.752, -9.555, -5.728], [-5.767, -4.072, -5.771], [-1.932, -4.066, -5.777], [-7.695, -5.418, -5.755], [-3.85, -5.429, -5.78], [-3.845, -0.014, -5.8], [0.006, -0.036, -5.804], [-7.693, -6.8, -3.846], [-3.846, -6.8, -3.846], [-3.846, -1.36, -3.846], [-7.693, -1.36, -3.846], [-5.77, -2.72, -3.846], [-1.923, -2.72, -3.846], [-5.77, -8.159, -3.846], [-9.616, -8.159, -3.846], [-5.77, -4.08, -1.923], [-1.923, -4.08, -1.923], [-5.77, -9.519, -1.923], [-9.616, -9.519, -1.923], [-3.846, 0.0, -1.923], [0.0, 0.0, -1.923], [-3.846, -5.44, -1.923], [-7.693, -5.44, -1.923], [-3.846, -1.36, 0.0], [-7.693, -1.36, 0.0], [-3.846, -6.8, 0.0], [-7.693, -6.8, 0.0], [-5.77, -8.159, 0.0], [-9.616, -8.159, 0.0], [-1.923, -2.72, 0.0], [-5.77, -2.72, 0.0], [-5.77, -9.519, 1.923], [-9.616, -9.519, 1.923], [-1.923, -4.08, 1.923], [-5.77, -4.08, 1.923], [-3.846, -5.44, 1.923], [-7.693, -5.44, 1.923], [0.0, 0.0, 1.923], [-3.846, 0.0, 1.923], [-3.846, -6.8, 3.846], [-7.693, -6.8, 3.846], [-7.693, -1.36, 3.846], [-3.846, -1.36, 3.846], [-1.923, -2.72, 3.846], [-5.77, -2.72, 3.846], [-9.616, -8.159, 3.846], [-5.77, -8.159, 3.846], [-1.938, -4.089, 5.762], [-5.79, -4.094, 5.771], [-9.607, -9.502, 5.799], [-5.769, -9.504, 5.802], [0.006, 0.025, 5.742], [-3.844, 0.003, 5.775], [-7.711, -5.454, 5.79], [-3.863, -5.443, 5.759], [-7.71, -1.366, 7.617], [-3.847, -6.787, 7.682], [-3.88, -1.397, 7.672], [-1.918, -2.72, 7.672], [-5.798, -2.725, 7.688], [-7.701, -6.808, 7.734], [-9.635, -8.15, 7.752], [-5.783, -8.137, 7.747], [-3.943, -10.854, 9.471], [-3.755, -5.389, 9.549], [-7.837, -10.884, 9.549], [-5.723, -4.088, 9.599], [-1.798, -4.069, 9.589], [-5.903, -9.544, 9.641], [-7.596, -5.506, 9.688], [-9.755, -9.476, 9.708], [-7.858, -0.956, 11.574], [-1.585, -2.864, 11.628], [-3.575, -6.482, 11.607], [-3.814, -0.634, 11.801], [-5.776, -3.394, 11.861], [-10.163, -8.563, 11.92], [-7.22, -6.252, 11.972], [-6.257, -9.541, 12.038], [-2.463, -4.849, 12.838], [-5.903, -1.204, 12.855], [-3.622, -2.734, 12.92], [-7.763, -4.196, 13.089], [-7.987, -8.205, 13.054], [-5.2, -5.504, 13.06], [-4.149, -10.068, 13.118], [-5.547, -7.929, 14.52], [-9.44, -10.043, 14.685], [-1.636, -1.284, 14.715], [-5.654, -3.574, 14.978], [-9.482, -5.737, 15.146], [-4.135, -1.368, 15.641], [-7.99, -7.918, 15.865], [-8.159, -3.444, 15.908], [-4.41, -5.834, 15.93], [-4.166, -9.933, 15.91], [-7.097, -5.727, 17.356], [-3.35, -3.49, 17.374], [-7.28, -1.308, 17.411], [-7.169, -10.131, 17.186], [-3.388, -7.884, 17.514], [-8.59, -7.77, 18.542], [-4.712, -5.683, 18.651], [-8.648, -3.522, 18.592], [-4.795, -1.283, 18.406], [-4.89, -10.073, 18.528], [-9.573, -5.642, 20.075], [-5.725, -3.465, 19.97], [-1.905, -1.359, 19.953], [-9.546, -9.976, 19.958], [-5.858, -7.865, 19.914], [-8.21, -7.807, 21.274], [-4.336, -5.573, 21.318], [-8.114, -3.496, 21.248], [-4.307, -1.307, 21.104], [-4.325, -9.959, 21.138], [-7.096, -5.649, 22.674], [-3.241, -3.436, 22.594], [-7.119, -1.242, 22.493], [-7.095, -9.979, 22.486], [-3.326, -7.793, 22.558], [-8.743, -7.707, 23.945], [-4.679, -5.594, 24.057], [-8.55, -3.372, 23.897], [-4.722, -1.169, 23.748], [-4.726, -9.946, 23.798], [-9.853, -5.583, 25.11], [-5.742, -3.248, 25.058], [-1.824, -1.212, 25.211], [-9.437, -9.998, 25.184], [-5.61, -7.913, 25.315]]}}], "notes_on_the_results": {"notes": ["in 1 of its 3 cells the two crystals have mixed, so the interface isn't abrupt: the barrier there is that of the mixed layer found, and not of the contact's own crystal and face, and the interface energy includes the heat of that reaction, as far as this thin cell and short search let it go", "the search could add or remove atoms at the chemical potentials given, as if from a reservoir, and the interface energy includes what that gained; had the two crystals been their only source, with pure elements left over, the same cells would give 0.35 J/m², or less if those elements reacted in turn"]}, "run_times": ["structure search with the learned potential PET-MAD, 3 runs (163 to 198 atoms): 667 to 1,165 s each on 16 vCPUs (AMD EPYC).", "r²SCAN relaxation in our DFT code, 3 runs (163 to 198 atoms): 565 to 1,042 s each on 16 vCPUs (Intel Xeon).", "r²SCAN single point in our DFT code (198 atoms): 783 s on 16 vCPUs (AMD EPYC).", "r²SCAN single point in our DFT code, 2 runs (163 to 173 atoms): 122 to 479 s each on 16 vCPUs (AMD EPYC, Intel Xeon)."]}